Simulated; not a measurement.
{"material": "amorphous Zr₄₀La₃₁Hf₂₉ oxynitride with 6% N", "family": "amorphous high-κ oxides", "design": {"base": "Zr", "second": "Hf", "second_percent": 29, "third": "La", "third_percent": 31, "fourth": null, "fourth_percent": 0, "nitrogen": 6}, "nominal_atomic_percent": {"Hf": 10.39, "La": 11.11, "N": 3.85, "O": 60.32, "Zr": 14.33}, "method": "One cell of this glass, which learned potentials quenched from the melt and DFT then relaxed. One cell's values scatter about the glass's. Springs kept the hot anions from pairing. So fast a quench leaves more disorder than a real glass has, and the composition may really crystallise or unmix. VASP then calculated the cells in r²SCAN+rVV10 at one k-point, without spin. A cell counts as relaxed if no force is over 0.15 eV/Å. A learned potential proposes how the ions follow a strain or a field, and directions in which it slides are pinned. That can leave one cell's modulus a fifth too high. The moduli are Voigt's averages, an upper bound. Neighbours are counted within 1.32 times the cation's usual distance to its three nearest anions, and their means are over the cations. The mean bond length averages each kind of bond's median. The formation energy is from the elements' crystals and molecules, whose runs had their own cutoff and k-meshes, with no correction. The electrons' responses are plain r²SCAN's. The spectrum is of independent electrons on a finer mesh, with the empty bands raised by HSE06's shift. Tauc's line is fitted where α is 30,000 to 200,000 per cm, and no gap is given where it ends well below the cells' lowest transitions. The index is at 633 nm, from ε∞ in a finite field, with that spectrum's dispersion.", "check_against_measurements": {"summary": "Against measurements on dense films and bulk glasses of oxides and oxynitrides, this method's mean error, and its root-mean-square error in a change, were: density 1% low and 5% (45 cases); Young's modulus 18% low and 21% (29 cases); index 1% high and 3% (34 cases); dielectric constant κ 3% low and 37% (76 cases); Tauc gap 13% low and 23% (31 cases, and 1 with no value). Over amorphous materials of all sorts, they were 1% high and 2% for 50 bond lengths, and 1% high and 13% for 53 coordination numbers. No formation energy or thermal conductivity was compared.", "properties": {"density": {"bar": "met", "least_change_taken_as_resolved": "12%"}, "Young's modulus": {"bar": "missed, with an error in a change of 21% (23% among films), against a bar of 11% and 64% for predicting no change", "least_change_taken_as_resolved": "26%"}, "refractive index": {"bar": "missed, with an error in a change of 4.1% among films, against a bar of 3.5% and 19% for predicting no change", "least_change_taken_as_resolved": "7%"}, "dielectric constant κ": {"bar": "missed, with an error in a change of 37% (45% among films), against a bar of 15% and 90% for predicting no change", "least_change_taken_as_resolved": "57%"}, "Tauc gap": {"bar": "missed, with an error in a change of 23%, against a bar of 9% and 39% for predicting no change", "least_change_taken_as_resolved": "26%"}, "mean bond length": {"bar": "missed, with an error in a change of 2.7% among films, against a bar of 2% and 22% for predicting no change", "least_change_taken_as_resolved": "4%"}, "mean coordination number": {"bar": "missed, with an error in a change of 13% (15% among films), against a bar of 10% and 69% for predicting no change", "least_change_taken_as_resolved": "17%"}}}, "known_limit": "In the comparison with measurements, five of nine films with much La or Zr had a calculated κ of 1.6 to 1.8 times the measured one, though two of LaLuO₃ had a third too little. So a rise in κ that comes from adding either may not be real.", "atoms_in_the_cell": {"Hf": 11, "La": 10, "N": 4, "O": 59, "Zr": 14}, "density_g_per_cm3": 6.839, "youngs_modulus_gpa": 129.043, "mean_coordination": 6.314, "mean_bond_length_angstrom": 2.238, "formation_energy_ev_per_atom": -3.575, "bulk_modulus_gpa": 114.712, "shear_modulus_gpa": 49.159, "failures": [], "structure_from_the_learned_potential": {"cubic_cell_side_angstrom": 11.064, "positions_angstrom": {"Hf": [[9.015, 6.89, 0.307], [10.494, 0.65, 5.174], [8.584, 3.133, 4.005], [8.374, 9.418, 9.759], [3.065, 8.662, 2.144], [2.378, 10.597, 10.74], [10.492, 8.312, 7.076], [7.796, 0.614, 1.11], [10.079, 4.081, 0.931], [1.206, 7.246, 4.62], [6.93, 8.931, 6.787]], "La": [[2.564, 5.205, 2.238], [8.325, 1.633, 7.782], [1.228, 7.325, 10.361], [4.99, 6.838, 4.75], [6.363, 4.682, 2.015], [1.549, 1.357, 7.753], [5.011, 0.154, 8.462], [4.473, 3.221, 4.815], [2.378, 3.047, 10.806], [5.292, 7.571, 10.263]], "N": [[0.368, 5.72, 3.633], [0.841, 3.436, 1.534], [8.871, 4.609, 2.462], [4.591, 4.933, 3.324]], "O": [[8.888, 9.326, 7.672], [7.237, 6.666, 3.666], [10.467, 1.208, 7.118], [1.395, 5.081, 9.472], [6.729, 11.039, 6.627], [3.137, 10.653, 6.963], [1.208, 8.881, 3.4], [1.363, 0.973, 0.793], [7.505, 6.976, 6.704], [9.289, 10.358, 4.081], [10.268, 7.597, 5.213], [9.451, 4.673, 5.191], [1.648, 1.211, 5.419], [4.175, 5.12, 6.284], [6.233, 2.127, 8.813], [6.88, 9.129, 4.758], [7.498, 9.469, 0.509], [6.118, 5.442, 8.979], [0.613, 0.169, 3.438], [9.996, 8.382, 10.455], [0.308, 9.935, 5.981], [5.042, 8.374, 6.98], [8.55, 1.508, 5.405], [8.722, 0.345, 9.915], [5.084, 8.163, 2.528], [9.128, 2.273, 0.564], [3.41, 2.05, 2.321], [3.96, 10.221, 0.954], [10.699, 2.52, 4.18], [5.418, 1.07, 4.169], [8.031, 1.528, 2.885], [8.785, 3.957, 7.926], [6.755, 3.651, 4.332], [4.557, 4.109, 0.128], [0.052, 2.709, 9.737], [2.663, 8.405, 5.646], [1.106, 8.307, 8.124], [10.864, 6.087, 0.73], [0.889, 3.74, 7.175], [1.459, 9.181, 0.854], [6.997, 6.816, 0.974], [3.389, 6.786, 8.661], [7.818, 7.346, 9.639], [6.688, 10.51, 2.561], [5.995, 1.356, 0.802], [2.91, 7.065, 3.48], [3.517, 3.486, 8.475], [9.273, 7.905, 2.297], [9.835, 10.82, 1.226], [2.12, 3.583, 4.119], [3.545, 9.4, 9.468], [3.482, 10.294, 3.468], [10.099, 6.403, 8.031], [3.264, 7.162, 0.666], [1.453, 5.958, 6.174], [9.125, 5.048, 10.324], [6.482, 9.472, 8.918], [0.703, 10.935, 9.54], [3.243, 1.127, 9.748]], "Zr": [[10.606, 0.981, 10.805], [2.181, 10.344, 4.982], [0.475, 4.282, 5.093], [9.27, 6.215, 3.838], [10.507, 9.638, 2.649], [8.02, 5.877, 8.233], [1.403, 2.021, 2.875], [3.093, 8.595, 7.603], [7.183, 0.149, 4.492], [10.691, 4.432, 8.634], [4.768, 0.55, 2.263], [2.702, 5.2, 7.616], [5.276, 3.738, 9.396], [7.003, 8.403, 2.464]]}}, "structure_relaxed_by_dft": {"cubic_cell_side_angstrom": 11.098, "positions_angstrom": {"Hf": [[9.047, 6.92, 0.327], [10.523, 0.656, 5.181], [8.606, 3.145, 4.011], [8.408, 9.445, 9.8], [3.064, 8.699, 2.155], [2.384, 10.63, 10.781], [10.515, 8.336, 7.101], [7.837, 0.623, 1.118], [10.114, 4.111, 0.943], [1.202, 7.278, 4.649], [6.958, 8.96, 6.816]], "La": [[2.522, 5.255, 2.244], [8.359, 1.63, 7.82], [1.22, 7.364, 10.377], [4.995, 6.87, 4.748], [6.378, 4.73, 2.001], [1.531, 1.348, 7.79], [5.029, 0.12, 8.485], [4.482, 3.252, 4.746], [2.412, 3.045, 10.84], [5.304, 7.561, 10.277]], "N": [[0.367, 5.75, 3.644], [0.841, 3.428, 1.524], [8.888, 4.63, 2.466], [4.582, 4.993, 3.289]], "O": [[8.922, 9.352, 7.715], [7.251, 6.698, 3.674], [10.487, 1.159, 7.138], [1.4, 5.101, 9.503], [6.777, 11.064, 6.663], [3.135, 10.687, 6.996], [1.213, 8.915, 3.422], [1.382, 0.971, 0.805], [7.548, 7.008, 6.748], [9.328, 10.397, 4.093], [10.29, 7.61, 5.24], [9.474, 4.683, 5.192], [1.632, 1.211, 5.434], [4.176, 5.102, 6.289], [6.222, 2.125, 8.772], [6.912, 9.158, 4.786], [7.543, 9.505, 0.526], [6.147, 5.467, 9.011], [0.615, 0.164, 3.443], [10.03, 8.41, 10.508], [0.309, 9.946, 5.978], [5.063, 8.417, 7.012], [8.579, 1.531, 5.427], [8.752, 0.346, 9.964], [5.1, 8.221, 2.531], [9.172, 2.294, 0.563], [3.424, 2.031, 2.361], [3.951, 10.261, 0.972], [10.73, 2.522, 4.183], [5.462, 1.082, 4.194], [8.086, 1.524, 2.901], [8.823, 3.965, 7.965], [6.764, 3.67, 4.287], [4.589, 4.124, 0.093], [0.084, 2.691, 9.736], [2.678, 8.43, 5.663], [1.105, 8.334, 8.137], [10.909, 6.109, 0.738], [0.888, 3.753, 7.187], [1.448, 9.217, 0.876], [7.014, 6.853, 0.972], [3.391, 6.798, 8.655], [7.866, 7.37, 9.689], [6.721, 10.55, 2.575], [6.022, 1.367, 0.848], [2.908, 7.107, 3.496], [3.509, 3.486, 8.507], [9.292, 7.928, 2.31], [9.869, 10.872, 1.247], [2.11, 3.594, 4.127], [3.538, 9.406, 9.514], [3.499, 10.314, 3.498], [10.141, 6.429, 8.057], [3.258, 7.199, 0.675], [1.454, 5.969, 6.18], [9.177, 5.078, 10.359], [6.513, 9.482, 8.963], [0.706, 10.964, 9.593], [3.241, 1.112, 9.777]], "Zr": [[10.649, 0.993, 10.856], [2.186, 10.377, 5.008], [0.467, 4.297, 5.108], [9.284, 6.249, 3.87], [10.554, 9.666, 2.648], [8.059, 5.893, 8.279], [1.408, 2.016, 2.882], [3.098, 8.622, 7.624], [7.226, 0.147, 4.516], [10.734, 4.439, 8.669], [4.795, 0.527, 2.295], [2.704, 5.195, 7.624], [5.29, 3.749, 9.389], [7.027, 8.447, 2.472]]}}, "run_times": ["melt and quench on the learned potential PET-MAD-S 1.6 (with VASP's single points, to correct its pressure), 6 runs (98 to 103 atoms): 7,478 to 10,965 s each on 4 vCPUs (AMD EPYC).", "r²SCAN+rVV10 relaxation in VASP, 6 runs (98 to 103 atoms): 790 to 3,066 s each on 16 vCPUs (AMD EPYC, Intel Xeon).", "r²SCAN response to a field in VASP, 4 runs (98 to 103 atoms): 4,301 to 6,452 s each on 16 vCPUs (AMD EPYC).", "r²SCAN+rVV10 force constants in VASP, 4 runs (98 to 103 atoms): 1,007 to 1,150 s each on 16 vCPUs (AMD EPYC, Intel Xeon).", "r²SCAN+rVV10 elastic constants in VASP, 6 runs (98 to 103 atoms): 1,747 to 3,511 s each on 16 vCPUs (AMD EPYC, Intel Xeon).", "HSE06 levels in VASP, 4 runs (98 to 103 atoms): 302 to 680 s each on 16 vCPUs (AMD EPYC, Intel Xeon).", "r²SCAN optical spectrum in VASP, 4 runs (98 to 103 atoms): 1,311 to 1,864 s each on 16 vCPUs (AMD EPYC)."]}